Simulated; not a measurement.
{"formula": "ZrTiO4", "space_group": "P2/c", "property": "large polarons", "method": {"name": "r²SCAN, by Fröhlich's model and Feynman's solution of it, from the band masses, the Born charges and the vibrations at Γ", "program": "dft", "known_error": "In our tests on six simple semiconductors and halides, the electrons' coupling lay within 20% of the value that follows from measurements in five (listed by Devreese, arXiv:cond-mat/0004497) and was half of it in CuCl (whose measured phonon we took from memory), and holes, edges of d or f bands and compounds of Pb, Bi or Po weren't tested."}, "notes": ["Masses are in electron masses, at the polar phonons' energy from each band edge, and α is the Fröhlich coupling. The model leaves out short-range forces, which can trap a carrier whatever its α.", "Here k is in the reciprocal vectors of the cell that is given.", "The remaining notes are on the crystal's structure and ground state.", "In a wide-gap oxide of Ti, V, Nb, Ta, Mo or W, the gap in r²SCAN is typically 0 to 15% below the measured edge of absorption, by our tests."], "structure": {"cell": {"a": 4.9, "b": 5.188, "c": 5.046, "beta": 97.33}, "sites": [["Zr", "2e", 0, 0.2369, 0.25], ["Ti", "2f", 0.5, 0.6947, 0.25], ["O", "4g", 0.239, 0.0778, 0.5913], ["O", "4g", 0.256, 0.4354, 0.9944]], "relaxed_in": "r²SCAN", "starting_structure": "a calculated one from the Alexandria database"}, "values": {"electron_frohlich_coupling": 3.21, "electron_polaron_binding_meV": 275, "electron_polaron_mass_m_e": 6.7, "hole_frohlich_coupling": 2.83, "hole_polaron_binding_meV": 241, "hole_polaron_mass_m_e": 4.8, "mean_longitudinal_polar_phonon_meV": 82}, "ground_state": {"method": "r²SCAN", "program": "dft", "energy_above_hull_meV_per_atom": 5, "magnetic_order": "none"}, "notes_on_the_results": {"notes": ["ε∞ is 5.66 and ε₀ is 28.6, and 1/ε∞ − 1/ε₀, as a mean over directions, is 0.140. The longitudinal polar modes that screen most lie between 46 and 101 meV.", "Electrons, at a point near k = (0.41, 0.5, 0.41): the conductivity mass is 2.9, and α uses ⟨√m⟩² = 3.1. Summed over the polar modes, α is 3.21, and with a mean phonon of 82 meV the length √(ħ/2mω) is 3.9 Å. The polaron is bound by 275 meV, and its mass is 6.7. With the band's anisotropy, the coupling adds to the polaron's mass, to first order, as α = 3.89 would in a round band. By direction and band, the masses run from about 1.3 to 9.7 or more, so one mass stands for them only roughly. So heavy a carrier, with so short a length, may really be a small polaron, which this model doesn't describe. The band is no ellipsoid, and by a rough estimate its warping could change the polaron's mass by a tenth to a fifth. Another valley at a point near k = (0.38, 0, −0.46), 0.09 eV further from the gap, is left out.", "Holes, at Γ: the conductivity mass is 2.5, and α uses ⟨√m⟩² = 2.4, over 2 bands. Summed over the polar modes, α is 2.83, and with a mean phonon of 82 meV the length √(ħ/2mω) is 4.4 Å. The polaron is bound by 241 meV, and its mass is 4.8. The bands' mixing, which is left out, would make the polaron heavier. By direction and band, the masses run from about 0.60 to 6.9 or more, so one mass stands for them only roughly. So heavy a carrier, with so short a length, may really be a small polaron, which this model doesn't describe. Another valley at the zone-boundary point k = (0.5, 0, 0), 0.13 eV further from the gap, is left out.", "Each band within 0.12 eV of an edge is calculated out to 0.4 Å⁻¹ from it, and interpolated smoothly between the calculated directions. The conductivity mass is from the carriers' mean squared speed in those bands, by Boltzmann's weights. Their kT is set to two fifths of the phonons' energy, so that a parabolic band's current would be carried at that energy.", "For the coupling and the range of masses, a band is taken as a parabola in each direction, which understates α and the polaron's mass where it flattens further out. Where it doesn't reach the phonons' energy, the parabola is fitted where it comes nearest to that, and is rough. In the coupling, a split-off band counts by its Boltzmann factor at 300 K, or is left out if it's over 0.04 eV away and flat in some direction. A polaron's mass is the conductivity mass times the factor that Feynman's whole solution gives for the ellipsoid that best fits its band."]}, "run_times": {"this_property": ["r²SCAN DFPT Γ-point phonons, permittivity and Born charges with their ground state (12 atoms, 90 k-points, 144-point k-mesh for the field's response in a reduced basis): 2.7 min on 16 vCPUs (AMD EPYC).", "r²SCAN single point with band energies (12 atoms, 90 k-points, bands at 197 k-points): 6 s on 16 vCPUs (AMD EPYC).", "r²SCAN single point with band energies, 8 runs (12 atoms, 90 k-points): from 4 s (bands at 1 k-point) to 14 s (bands at 105 k-points) on 4 vCPUs (AMD EPYC), summing to 56 s.", "Together these used 48 vCPU-minutes."]}}